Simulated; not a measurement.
{"formula": "VSi2O6", "space_group": "Pbca", "property": "Bader charges", "method": {"name": "r²SCAN+U (U = 1 eV on V), with Bader's analysis of the density", "program": "our DFT code", "known_error": "In our tests on over 100 crystals, our DFT code's and VASP's mean charges of an element differed by 0.01 e in the median, and by about 0.3 e at most, in perchlorates, where our DFT code's match a calculation with all the electrons."}, "notes": ["Sites are numbered by element in the order of the structure's list, and are given only where an element's atoms differ by 0.05 e or more.", "A Bader charge is not an oxidation state: in a salt it's usually smaller, and in an alloy it also counts how the atoms share the space.", "Our own script averages the atoms' charges, and gives any maximum of the density on a bond between two like atoms of a non-metal or metalloid to those atoms.", "The remaining notes are on the crystal's structure and ground state.", "r²SCAN+U can choose the wrong magnetic order, or give one to a crystal that really has none.", "A U can give moments to a compound with one d electron that really has none, as it does the metal SrVO₃, and VO₂, whose ions really pair."], "values": {"mean_charges_e": {"V": 2.29, "Si": 3.35, "O": -1.5}, "charges_of_unlike_sites_e": {"O1": -1.42, "O2": -1.67, "O3": -1.41, "O4": -1.67, "O5": -1.45, "O6": -1.36}, "mean_basin_volumes_Å3": {"V": 6.9, "Si": 2.7, "O": 14.8}}, "structure": {"cell": {"a": 5.276, "b": 17.755, "c": 8.67}, "sites": [["V", "8c", 0.1183, 0.1254, 0.1475], ["Si", "8c", 0.0534, 0.7241, 0.6632], ["Si", "8c", 0.2109, 0.0244, 0.8342], ["O", "8c", 0.0128, 0.6938, 0.4906], ["O", "8c", 0.0435, 0.5552, 0.7456], ["O", "8c", 0.0693, 0.6825, 0.1796], ["O", "8c", 0.1821, 0.1952, 0.7343], ["O", "8c", 0.2071, 0.5677, 0.3211], ["O", "8c", 0.2195, 0.0569, 0.0095]], "relaxed_in": "r²SCAN+U (U = 1 eV on V)", "starting_structure": "a calculated one from the Alexandria database"}, "ground_state": {"method": "r²SCAN+U", "program": "our DFT code", "energy_above_hull_meV_per_atom": 68, "magnetic_order": "ferromagnetic"}, "notes_on_the_results": {"notes": ["The remaining notes are on the crystal's structure and ground state.", "Another structure of this formula, one from the Materials Project in space group P-1, lies 8 meV per atom below the crystal."]}, "run_times": {"this_property": ["Our DFT code, r²SCAN+U single point with Bader charges (72 atoms, 60 k-points, spin-polarised): 2.5 min on 16 vCPUs (AMD EPYC)."]}}